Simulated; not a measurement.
{"formula": "Ag2HgSiS4", "space_group": "Pmn2_1", "property": "point defect", "of": {"defect": "S vacancy", "site": ["S", "2a", 0, 0.3913, 0.8726]}, "method": {"name": "HSE06 supercell at one k-point, with the atoms held where r²SCAN left them after a search in PBEsol, and corrected for its size", "program": "VASP 6.6.1, with our DFT code for the band gap and the permittivities, and pydefect 0.10.1 for the correction", "known_error": "Seven anion vacancies' levels were 0.5 eV from measured ones on average."}, "notes": ["VASP then ran HSE06 on four of the defect's structures and on the perfect cell, with the atoms held. Those are the states that were stable in r²SCAN or might become so, and the hybrid hasn't tested any other charge. The valence-band top is the perfect cell's highest level, moved by r²SCAN's step from its k-point to the true top, and the gap of 1.7 eV is HSE06's by our DFT code. These values leave out spin–orbit coupling, which hardly changes the ground state's gap.", "Only the nearest neighbours are listed, so longer bonds may be left out.", "The remaining notes are on the crystal's structure and ground state.", "r²SCAN puts Cu's and Ag's filled d levels too high, so such a compound's gap is typically 0.6 to 1.1 eV too narrow, and can close."], "caution": "Some of these results are doubtful; see the notes after them.", "structure": {"cell": {"a": 7.665, "b": 7.04, "c": 6.636}, "sites": [["Ag", "4b", 0.2412, 0.1707, 0], ["Hg", "2a", 0, 0.3673, 0.4858], ["Si", "2a", 0, 0.6756, 0.9825], ["S", "2a", 0, 0.3913, 0.8726], ["S", "2a", 0, 0.6852, 0.3037], ["S", "4b", 0.2252, 0.827, 0.8778]], "relaxed_in": "r²SCAN", "starting_structure": "a guess, made by putting other elements into another crystal's structure, and relaxing or resizing it with learned potentials"}, "values": {"host_band_gap_eV": 1.65, "stable_charges": [2, 0], "further_charges_may_be_stable": true, "transition_levels": [{"charges": "+2/0", "above_valence_band_eV": 0.64, "below_conduction_band_eV": 1.02}]}, "ground_state": {"method": "r²SCAN", "program": "our DFT code", "energy_above_hull_meV_per_atom": 0, "magnetic_order": "none"}, "notes_on_the_results": {"notes": ["Charges from +2 to 0 were calculated, in a supercell of 48 atoms whose images lie 9.7 Å apart. There, at one mean-value k-point, away from Γ, VASP relaxed eleven defect structures with PBEsol, and then, with r²SCAN, the best at each charge that the defect held. A relaxation stops, often at its first step in the second functional, once it is predicted to gain under 4 meV more in the first or 8 meV in the second, and that gain is counted. One that runs out of steps may have up to 50 meV left. The size correction (after Kumagai and Oba) uses a static permittivity of 9.7 to 16.7 by axis. Of three sites it is on the one that is lowest at a charge of +2, by 0.01 and 0.17 eV in PBEsol. Its other charges were started only there, and on another site its levels may differ.", "As the Fermi level rises through the gap, the defect's charge seems to go from +2 to 0. (+2/0) lies 0.64 eV above the valence-band top and 1.02 eV below the conduction-band bottom. It takes more than one electron at once (negative U), and there the charge +1 lies 0.69 eV higher. No negative state was found to be stable in the gap.", "Counting from the valence-band top, the study from r²SCAN's energies, in the same gap, has (+2/0) at 0.53 eV.", "At a charge of +2, its nearest Si (at first 2.13 Å away) moves about 0.85 Å outwards, its 2 nearest Ag (at first 2.56 Å away) move about 0.75 Å outwards, and its nearest Hg (at first 2.57 Å away) moves about 0.7 Å outwards. At a charge of 0, one Hg atom nearby moves 1.6 Å towards the site, and then has 1 Si at 2.57 Å, 1 S at 2.77 Å and 1 Ag at 3.35 Å.", "No run was made at a negative charge, since the search stops where PBEsol shows no level of the defect's own for more electrons, so such a state isn't ruled out.", "The study in r²SCAN has these doubts, which the hybrid hasn't tested. A separate search, for the crystal's doping limits, found this defect lower, with a formation energy at the valence-band top of 2.72 eV at a charge of −1 and 4.19 eV at −2, though perhaps on another site. So a stable charge or a level may be missing or wrong here."]}, "run_times": {"this_property": ["Our DFT code, r²SCAN single point (16 atoms, 36 k-points): 14 s on 4 vCPUs (AMD EPYC).", "Our DFT code, HSE06 single point (16 atoms, 54 k-points): 2.8 min on 16 vCPUs (AMD EPYC).", "Our DFT code, r²SCAN single point with band energies (16 atoms, 54 k-points, bands at 4 k-points): 20 s on 4 vCPUs (AMD EPYC).", "Our DFT code, r²SCAN DFPT Γ-point phonons, permittivity and Born charges with their ground state (16 atoms, 72 k-points, 294-point k-mesh for the density and further k-points of its own for the field's response): 4.0 min on 16 vCPUs (AMD EPYC).", "Our DFT code, r²SCAN DFPT Γ-point phonons with their ground state (16 atoms, 250 k-points): 3.8 min on 16 vCPUs (AMD EPYC).", "pydefect, finite-size charge corrections, 15 runs: 1 to 5 s each on 4 vCPUs (AMD EPYC), summing to 34 s.", "Its runs, timed or not, include those on the perfect crystal, and the semilocal search for the defect's structures."]}}